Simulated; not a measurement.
{"formula": "K4U3MoO12", "space_group": "I4/mmm", "property": "refractive index and optical absorption", "method": {"name": "r²SCAN+U by independent particles, moved to HSE06's gap, without excitons, local fields, phonons or spin–orbit coupling", "program": "dft", "known_error": "We have no test on magnets, and in our tests on 54 other crystals with direct gaps over 1.2 eV, it missed the refractive index measured below the gap by 3% on average."}, "notes": ["In a magnet one shift for all transitions is crude, and those within an ion's own shell, which colour many such crystals, are missing. With uranium, spin–orbit coupling could lower the edge by anything from almost nothing to about 1.2 eV, and no value from this spectrum is corrected for that. If p, d or f levels of uranium form a band edge, spin–orbit coupling mixes them, which can brighten a weak or forbidden transition, though not one that parity forbids. r²SCAN+U misplaces the f levels of uranium, so the transitions from or to them are unreliable.", "Spin–orbit coupling, which is left out, splits a partly filled f shell, and may change the gap and this spectrum markedly.", "The onsets share the error of HSE06's gap. We have no test on such magnets, and in our tests on four magnetic dioxides of actinides HSE06 missed the measured gap by 0.3 eV on average.", "Coordinates of k are in the reciprocal axes of the conventional cell.", "The remaining notes are on the crystal's structure and ground state.", "The ground state's moments on uranium are the spins alone, without the orbital moments that spin–orbit coupling brings. The real moments on uranium, and their order, may be quite different, or they may vanish.", "The gap in r²SCAN+U may be too narrow, but a U on Mo or W can also open a gap in a crystal that is really a metal.", "r²SCAN+U can choose the wrong magnetic order, or give one to a crystal that really has none.", "With a U, an order of the d orbitals can distort a crystal far more than it really does."], "caution": "Some of these results are doubtful; see the notes after them.", "structure": {"cell": {"a": 8.465, "c": 8.477}, "sites": [["K", "8f", 0.25, 0.25, 0.25], ["U", "2a", 0, 0, 0], ["U", "4c", 0, 0.5, 0], ["Mo", "2b", 0, 0, 0.5], ["O", "4d", 0, 0.5, 0.25], ["O", "4e", 0, 0, 0.2445], ["O", "8i", 0.2568, 0, 0], ["O", "8j", 0.2421, 0.5, 0]], "relaxed_in": "r²SCAN+U (U = 1 eV on uranium and 2.7 eV on Mo)", "starting_structure": "a calculated one from the Alexandria database"}, "values": {"refractive_index_at_long_wavelengths": 2.21, "electronic_permittivity": 4.88, "refractive_index_at_589_nm": 2.54, "refractive_index_at_589_nm_by_polarisation": {"across c": 2.63, "along c": 2.36}, "birefringence_at_long_wavelengths": 0.047, "birefringence_at_589_nm": 0.264, "abbe_number": null, "onset_of_direct_absorption_at_1_per_μm_eV": 2.13, "onset_above_band_gap_eV": 0.4, "onset_of_direct_absorption_at_10_per_μm_eV": 2.38, "direct_absorption_at_589_nm_per_μm": 0.44, "efficiency_of_an_ideal_solar_cell_0.5_μm_thick_by_direct_absorption_percent": 16.6}, "ground_state": {"method": "r²SCAN+U", "program": "dft", "energy_above_hull_meV_per_atom": 76, "magnetic_order": "ferromagnetic", "kind_of_order_is_decided_in_this_method": false}, "notes_on_the_results": {"notes": ["Every transition is moved up by 0.43 eV, which makes the least direct gap 1.76 eV, as in HSE06. The band gap in HSE06 is 1.72 eV, and without phonons nothing is absorbed between the two. The calculated cell is nearly 4 copies of a smaller one, whose bands it folds together, so the least direct gap here may be an indirect gap of that smaller cell.", "The transition across r²SCAN+U's least direct gap, at the zone-boundary point k = (0.5, 0.5, 0) in this cell's folded zone, is forbidden or nearly so: its Kane energy 2|p|²/m is under 0.01 eV. The first transition at that point whose mean Kane energy is 1 eV or more lies 2.15 eV higher.", "Direct absorption that is under 1 per μm, but can still matter in a thick piece, begins at the least direct gap of 1.76 eV.", "The polarisations' onsets lie close together: their spread, from where one reaches 1 per μm to where all do, is 0.04 eV.", "Up to 9 eV, the mean ε₂, smoothed by 0.1 eV, has peaks of 2.0 at 2.4 eV, 3.7 at 3.9 eV and 5.4 at 6.9 eV.", "Light of 589 nm lies above the direct gap, so the index there is the real part of a complex one, which we haven't tested and which can change fast with the wavelength. The mean index doesn't rise from 656 nm to 486, where it is 2.39 and 2.29, so it has no Abbe number.", "Sunlight (AM1.5G) offers 21.8 mA/cm² above the band gap of 1.72 eV, of which a film 500 nm thick on a mirror, with no reflection at its front, absorbs 12.8. With only the radiative loss of a perfect absorber with that gap, a film's efficiency would be 16.6%.", "HSE06 can hold up moments and open a false gap in a compound of a 4d or 5d metal that is really a metal, as many ruthenates and molybdates are.", "The remaining notes are on the crystal's structure and ground state.", "The crystal's relaxation began in space group Im-3m with 20 atoms in the primitive cell, and didn't keep that symmetry.", "The magnetic order is undecided, since the lowest states are too close to rank with confidence."]}, "run_times": {"this_property": ["HSE06 single point with band energies, 2 runs (20 atoms, 3×3×3 k-mesh, bands at 4 k-points, spin-polarised): 2.8 to 6.8 min each on 16 vCPUs.", "PBEsol+U single point, 2 runs (20 atoms, 2×2×2 k-mesh, spin-polarised): 15 to 18 s each on 4 vCPUs (AMD EPYC).", "PBEsol+U search for the lowest filling of the orbitals (20 atoms, 2×2×2 k-mesh, spin-polarised, light settings): 6.7 min on 4 vCPUs (AMD EPYC).", "r²SCAN+U single point with independent-particle optics, 2 runs (20 atoms, 192 k-points, spin-polarised): 26 s (1 k-point for the optics, 68 empty bands) and 20 min (105 empty bands, k·p interpolation between the k-points) on 16 vCPUs (AMD EPYC).", "Together these used 8.5 vCPU-hours."]}}